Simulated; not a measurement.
{"formula": "Ca8CuZn2", "space_group": "C2/m", "property": "orbital make-up of the electronic states", "method": {"name": "r²SCAN, with Löwdin's projections of the states", "program": "our DFT code", "known_error": "In our tests on 61 crystals, our DFT code and VASP agreed within 0.05 eV on a centre and 1 point on a share nine times in ten, but another choice of orbitals often changes a share by 10 to 60% of itself, and typically moves a centre by 0.1 eV, or by 0.3 for an early metal's d and 0.7 for a metal's p."}, "notes": ["Our DFT code projects the states on free atoms' orbitals, made orthogonal by Löwdin's method, and our own script averages over energy, so counts and shares are approximate.", "A shell's centre is the mean energy of the middle 80% of its filled states, over all its element's atoms, and its marks are the means around their 10% and 90% points. Its count includes its share of the bonds, so a formally empty shell has one too.", "In our tests against measurement (in arXiv:1505.05245 and arXiv:2007.11150), r²SCAN put the d states of Zn and Cd 1.6 to 3.2 eV too high.", "Energies are from the Fermi level, and states are counted down to −12 eV, or −17 for Zn 3d. A shell may have gaps between its marks, so its centre is a mean and needn't be a level. Weight in a distant band can pull a mark far out, and the centre too.", "Densities of states are of both spins, and are converged to about 5%, except beside narrow peaks and in dips. Those at the Fermi level are averaged over about 0.1 eV, so beside a steep edge they take in its tail.", "The rest of the states lies in shells that aren't named, such as most elements' outer s, or in no orbital, as between the atoms. Most metals' empty p shells aren't projected on, so their neighbours' counts and shares take in part of that weight.", "The empty d shell of Ca is projected on for the shares, and not for the counts.", "The d shell of Ca is wide enough to take in part of the neighbours' states, so its weight at the Fermi level can be too high."], "caution": "The crystal's structure or ground state is in some doubt; see the notes after the results.", "structure": {"cell": {"a": 18.809, "b": 5.283, "c": 7.266, "beta": 106.65}, "sites": [["Ca", "4i", 0.0933, 0, 0.4399], ["Ca", "4i", 0.1638, 0, 0.9674], ["Ca", "4i", 0.2928, 0, 0.6832], ["Ca", "4i", 0.468, 0, 0.2053], ["Cu", "2a", 0, 0, 0], ["Zn", "4i", 0.3148, 0, 0.2837]], "relaxed_in": "r²SCAN", "starting_structure": "a calculated one from the Alexandria database"}, "values": {"filled_shells": {"Cu 3d": {"electrons_per_atom": 9.9, "centre_eV": -2.7, "lower_mark_eV": -2.7, "upper_mark_eV": -2.6}, "Zn 3d": {"electrons_per_atom": 10.0, "centre_eV": -7.07, "lower_mark_eV": -7.1, "upper_mark_eV": -7.0}}, "states_at_the_fermi_level_per_eV_per_atom": 0.8, "mean_states_per_eV_per_atom_in_ranges_from_the_fermi_level": {"−1.5 to 0 eV": 0.6, "−0.3 to 0 eV": 0.87, "0 to 0.3 eV": 0.92, "0 to 1.5 eV": 0.86}, "shares_at_the_fermi_level_percent": {"Ca 3d": 65, "the rest": 35}, "states_at_the_fermi_level_per_eV_per_atom_of_its_element": {"Ca 3d": 0.71, "Cu 3d": 0.04, "Zn 3d": 0.004}}, "ground_state": {"method": "r²SCAN", "program": "our DFT code", "energy_above_hull_meV_per_atom": 53, "magnetic_order": "antiferromagnetic"}, "notes_on_the_results": {"notes": ["Within 1.5 eV of the Fermi level the density of states, per eV and atom and averaged over about 0.1 eV, is highest (1.44) at the upper end of that range. Within 1.5 eV of the Fermi level it is lowest (0.36) at the lower end of that range.", "The remaining notes are on the crystal's structure and ground state.", "Only some starts reach its moments, and DFT often gives such a metal moments that the real one lacks, so this one's may not be real."]}, "run_times": {"this_property": ["Our DFT code, r²SCAN single point with density of states, 4 runs (22 atoms, 147 k-points, 845-point k-mesh for the density of states, spin-polarised): 8.7 to 11 min each on 16 vCPUs (AMD EPYC), summing to 40 min.", "Of these, the runs added for the analysis of the shells (methods run: r²SCAN) used 5.4 vCPU-hours.", "Of these, the runs added for the analysis of the Fermi level (methods run: r²SCAN) used 5.3 vCPU-hours.", "A calculation may also rest on runs that weren't added for it."]}}